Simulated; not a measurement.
{"formula": "MgGeAs2", "space_group": "I-42d", "property": "point defect", "of": {"defect": "Ge on Mg's site"}, "method": {"name": "HSE06 supercell at one k-point, with the atoms relaxed from where r²SCAN left them after a search in PBEsol, and corrected for its size, with r²SCAN's changes of energy in a larger supercell of 96 atoms", "program": "VASP 6.6.1, with our DFT code for the band gap and the permittivities, and pydefect 0.10.1 for the correction", "known_error": "This sort of defect wasn't checked systematically, but donors' levels deeper than 0.1 eV were 0.3 eV from measured ones on average, and anion vacancies' 0.5 eV; those tests had no larger supercell and no relaxation in the hybrid."}, "notes": ["Charges from +2 to −4 were calculated, in a supercell of 48 atoms whose images lie 10.9 Å apart. There, at one mean-value k-point, away from Γ, VASP relaxed 24 defect structures with PBEsol, and then, with r²SCAN, the best at each charge that the defect held. A relaxation stops, often at its first step in the second functional, once it is predicted to gain under 4 meV more in the first or 8 meV in the second, and that gain is counted. One that runs out of steps may have up to 50 meV left. The size correction (after Kumagai and Oba) uses a static permittivity of 11.9 to 12.5 by axis.", "Only the nearest neighbours are listed, so longer bonds may be left out.", "The remaining notes are on the crystal's structure and ground state.", "The gap in r²SCAN is typically 20 to 30% too narrow, by our tests."], "caution": "Some of these results are doubtful; see the notes after them.", "structure": {"cell": {"a": 5.962, "c": 11.097}, "sites": [["Mg", "4a", 0, 0, 0], ["Ge", "4b", 0, 0, 0.5], ["As", "8d", 0.2752, 0.25, 0.125]], "relaxed_in": "r²SCAN", "starting_structure": "a calculated one from the Materials Project"}, "values": {"host_band_gap_eV": 1.53, "stable_charges": [2, 1, 0], "transition_levels": [{"charges": "+2/+1", "above_valence_band_eV": 0.87, "below_conduction_band_eV": 0.66}, {"charges": "+1/0", "above_valence_band_eV": 1.07, "below_conduction_band_eV": 0.45}], "capture_of_a_carrier": {"charge_before": 1, "captures": "hole", "zero_phonon_line_eV": 0.87, "relaxation_energy_eV": 0.25, "mean_phonon_energy_meV": 22, "huang_rhys_factor": 11.6, "classical_barrier_to_nonradiative_capture_eV": 0.37, "emission_peak_if_radiative_eV": 0.61, "emission_width_at_300_K_eV": 0.28}}, "ground_state": {"method": "r²SCAN", "program": "our DFT code", "energy_above_hull_meV_per_atom": 8, "magnetic_order": "none"}, "notes_on_the_results": {"notes": ["VASP then relaxed the perfect cell and seven of the defect's structures in HSE06, on the same lattice. The perfect cell's atoms moved by up to 0.02 Å, which gained 0.01 eV, and the defect's structures were given the same moves beforehand. The valence-band top is the perfect cell's highest level, moved by r²SCAN's step from its k-point to the true top. The gap of 1.53 eV is HSE06's by our DFT code on r²SCAN's structure, plus the 0.02 eV by which relaxing widened it at the cell's k-point.", "With r²SCAN, VASP also relaxed the states that are stable or nearly so in a larger supercell, of 96 atoms whose images lie 13.8 Å apart, and corrected them likewise. That changed their energies by −0.02 eV at +2, +0.04 eV at +1, +0.11 eV at 0 and +0.08 eV at −1. HSE06 wasn't run in that cell, and its energies at those charges are given the same changes.", "As the Fermi level rises through the gap, the defect's charge goes from +2 to +1, then 0. (+2/+1) lies 0.87 eV above the valence-band top and 0.66 eV below the conduction-band bottom. (+1/0) lies 1.07 eV above the valence-band top and 0.45 eV below the conduction-band bottom. No negative state was found to be stable in the gap (though the crossing (0/−1) lies only 0.29 eV inside the conduction band).", "Counting from the valence-band top, the study from r²SCAN's energies, in HSE06's gap of 1.51 eV on r²SCAN's structure, has (+2/+1) at 0.76 eV; (+1/0) at 1.01 eV.", "At a charge of +2, it has 4 As at 2.52 Å, where Mg had 4 As at 2.62 Å. At a charge of +1, with one unpaired electron and 55% of the atoms' spin on one Ge and two As, it has 4 As at 2.57 Å, where Mg had 4 As at 2.62 Å. At a charge of 0, it has 4 As at 2.56 to 2.62 Å, where Mg had 4 As at 2.62 Å, and lies 0.3 Å off the site.", "At a charge of −2 it can rearrange, but the best such structure that was found misses being stable by 0.48 eV where it comes nearest: it has 4 As at 2.45 to 2.92 Å and 1 Mg at 2.98 Å, where Mg had 4 As at 2.62 Å, and lies 1.1 Å off the site, and one As atom has moved 1.8 Å towards the defect's site.", "The defect's own relaxation in HSE06 gained 0.02 eV at +2, 0.00 eV at +1, 0.02 eV at 0, 0.02 eV at −1, 0.01 eV at −2, 0.03 eV at −3 and 0.01 eV at −4.", "At a charge of +1 the defect can capture a hole from the valence-band top, which frees 0.87 eV. The atoms then move, by 3.2 amu^½ Å in mass-weighted distance, and give 0.25 eV to phonons, so the emission peaks at 0.61 eV. Of that relaxation, 0.04 eV is the correction for the cell's size, mostly for the ions' polarisation beyond it. The motion and its forces are only those within the cell. By the forces that set off that motion, the phonons' mean energy is 22 meV, and so the Huang–Rhys factor is 12. That makes the band 0.18 eV wide at half its height in the cold, and 0.28 eV at 300 K. The two states' parabolas cross 0.37 eV up, which is the classical barrier to capture without light. Any error in HSE06's gap passes into these energies. Stiff modes rule the phonons' mean energy, so the Huang–Rhys factor is a lower bound. In our one test, HSE06 put the emission of C in GaN 0.6 eV too low.", "At a charge of −4 at least one starting structure didn't settle, or rearranged the whole cell, and is left out.", "The charge +1 is stable by only 0.10 eV, which is within this method's error, so it may not be stable at all."]}, "run_times": {"this_property": ["Our DFT code, r²SCAN single point (8 atoms, 75 k-points): 8 s on 4 vCPUs (AMD EPYC).", "Our DFT code, HSE06 single point with band energies (8 atoms, 75 k-points, bands at 5 k-points): 66 s on 16 vCPUs (AMD EPYC).", "Our DFT code, r²SCAN single point with band energies (8 atoms, 5×5×5 k-mesh, bands at 4 k-points): 11 s on 4 vCPUs (AMD EPYC).", "Our DFT code, r²SCAN DFPT Γ-point phonons, permittivity and Born charges with their ground state (8 atoms, 147 k-points, 8×8×8 k-mesh for the density and further k-points of its own for the field's response): 7.6 min on 4 vCPUs (Intel Xeon Platinum 8259CL).", "pydefect, finite-size charge corrections, 37 runs: 2 to 3 s each on 4 vCPUs, summing to 98 s.", "Its runs, timed or not, include those on the perfect crystal, and the semilocal search for the defect's structures."]}}